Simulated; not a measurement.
{"formula": "Sc4SiAsS2", "space_group": "P2/m", "property": "optical response and colour of a metal", "method": {"name": "r²SCAN", "program": "dft", "known_error": "In our tests on 21 metals, its reflectance near 633 nm missed the measured one by 4 percentage points in the median, but by 19 to 28 in copper, TiN and AuAl₂, and in an earlier test by 38 in VN."}, "notes": ["The spectrum is that of independent particles, without local fields or spin–orbit coupling. The free electrons' damping isn't calculated, but taken as 0.1 eV. The transitions between bands are smeared by 0.1 eV, and their lifetimes, which would smooth peaks and dips, are left out.", "A reflectance is a flat surface's at normal incidence, and the colour is that of its mirror reflection in daylight. They and ε are means over polarisations. The film is free-standing and has that mean ε, and the sunlight is AM1.5G. The sphere is far smaller than the wavelength, and a value for a range is a mean over photon energy.", "The lowest plasmon is taken as the first energy at which ε₁ rises through zero with an ε₂ under 2, or under 5 if that zero is sharp. The strongest peak of energy loss can lie far higher. Over 8 eV ε₁ often grazes zero, so the plasmon can be many eV wide, and another zero could have counted. Its energy hasn't been tested against measurement."], "values": {"unscreened_plasma_energy_of_free_electrons_eV": 3.94, "least_unscreened_plasma_energy_over_polarisations_eV": 3.88, "polarisation_of_plasmon_and_onset": "none, as they are those of the mean ε", "lowest_plasmon_eV": 18.03, "interband_onset_eV": null, "reflectance_percent": {"450 nm": 35, "550 nm": 40, "633 nm": 40, "650 nm": 40}, "permittivity_at_633_nm": {"ε1": 6.0, "ε2": 12}, "interband_ε2": {"0.5 eV": 2.6, "0.75 eV": 4.6, "1 eV": 6.9, "1.25 eV": 8.7, "1.5 eV": 10, "2 eV": 12, "3 eV": 9.0, "5 eV": 6.7}, "colour_CIELAB": {"L*": 69, "a*": 0, "b*": 5, "C*": 5}, "sunlight_absorbed_by_an_opaque_piece_percent": 58, "daylight_through_a_10_nm_film_percent": 37, "width_of_hyperbolic_range_eV": 0.0, "absorption_of_a_small_sphere_in_water_um2_per_um3": {"400 to 700 nm": 17, "700 to 1350 nm": 8.3}, "mean_interband_ε2_from_800_to_2500_nm": 6.8}, "structure": {"cell": {"a": 6.561, "b": 3.777, "c": 6.579, "beta": 109.36}, "sites": [["Sc", "2m", 0.2465, 0, 0.7527], ["Sc", "2n", 0.2465, 0.5, 0.248], ["Si", "1a", 0, 0, 0], ["As", "1e", 0.5, 0.5, 0], ["S", "1f", 0, 0.5, 0.5], ["S", "1g", 0.5, 0, 0.5]], "relaxed_in": "r²SCAN", "starting_structure": "a calculated one from the Alexandria database"}, "ground_state": {"method": "r²SCAN", "program": "dft", "energy_above_hull_meV_per_atom": 26, "magnetic_order": "none"}, "notes_on_the_results": {"notes": ["The free electrons' plasma energy is 3.94 eV (4.0 along b, 4.0 at 18° from a and 3.9 at 38° from c). The mean ε₁ first rises through zero at 0.95 eV, but with an ε₂ of 8.2 that is too damped to count as a plasmon. The lowest zero that is sharp, or has little loss, is the plasmon at 18.03 eV.", "Up to 8 eV, the mean ε₂ of the transitions between bands has a local peak of 13 at 2.0 eV. It is already over 1 at 0.3 eV, the lowest energy that is looked at, so no onset is given. A clear window, in which it stays under 1 just above the plasmon, is looked for only where the plasmon lies under 5 eV.", "At 633 nm, depending on the polarisation, the reflectance runs from 38 to 42%, a contrast of 4 points.", "Between 0.5 and 5 eV, a small sphere of it in water absorbs with its most prominent peak at 0.88 eV, where its cross-section for each volume is 13 μm² per μm³ and ε is −3.6 + 5.1i for the polarisation that absorbs most. By 5 eV that cross-section has risen further, to 49. The sphere's plasmon needs ε₁ near −3.5 and a small ε₂.", "From 6.74 eV to 7.20 eV, ε₁ is negative for one polarisation and positive for another, and that is the widest of several such stretches. But to count as hyperbolic it has to be larger in size than ε₂ in both, and no such range is 0.05 eV wide. Within that stretch it comes nearest at 7.00 eV, where ε is −1.2 + 5.1i along b and 0.68 + 5.8i perpendicular to the ab plane."]}, "run_times": {"this_property": ["r²SCAN single point with independent-particle optics (8 atoms, 384 k-points, 192-point k-mesh for the optics, 104 bands, k·p interpolation between the k-points): 42 s on 4 vCPUs (AMD EPYC)."]}}